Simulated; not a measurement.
{"formula": "Li2Te2O5", "space_group": "P2_1/c", "property": "effective masses", "method": {"name": "r²SCAN+rVV10 without spin–orbit coupling or phonons, as the bare bands' conductivity masses, averaged over each edge's carriers at 300 K", "program": "The DFT code and BoltzTraP2 26.3.1"}, "notes": ["The layers lie in the bc plane.", "A carrier's mass is the harmonic mean over directions.", "The distance to the next band is the least at one k-point, among the states within 0.1 eV of the edge.", "Spin–orbit coupling on its heavy atoms can change the masses markedly.", "Coordinates of k are in the reciprocal axes of the conventional cell.", "The remaining notes are on the crystal's structure and ground state.", "The gap in r²SCAN+rVV10 is typically 20 to 30% too narrow, by our tests."], "caution": "Some of these results are doubtful; see the notes after them.", "structure": {"cell": {"a": 10.273, "b": 4.66, "c": 12.115, "beta": 123.03}, "sites": [["Li", "4e", 0.075, 0.2129, 0.4883], ["Li", "4e", 0.0767, 0.6952, 0.8266], ["Te", "4e", 0.3065, 0.1873, 0.8773], ["Te", "4e", 0.3065, 0.6901, 0.6526], ["O", "4e", 0.1105, 0.2261, 0.3427], ["O", "4e", 0.1125, 0.7156, 0.0069], ["O", "4e", 0.2402, 0.6745, 0.2912], ["O", "4e", 0.244, 0.1769, 0.1726], ["O", "4e", 0.3832, 0.5085, 0.5475]], "relaxed_in": "r²SCAN+rVV10", "starting_structure": "a measured one from the Crystallography Open Database"}, "values": {"electron_mass_mₑ": 3.4, "electron_masses_by_direction_mₑ": {"at 19° from the normal to the bc plane": 2.3, "at 19° from c": 3.7, "along b": 5.6}, "electron_mass_within_layers_mₑ": 4.3, "electron_density_of_states_mass_mₑ": 3.3, "effective_density_of_conduction_states_at_300_K_per_cm3": 1.5e+20, "conduction_bottom_at": "Γ", "distance_to_the_next_conduction_band_eV": 0.03, "hole_mass_mₑ": 5.2, "hole_masses_by_direction_mₑ": {"at 5° from c": 2.8, "along b": 5.5, "at 5° from the normal to the bc plane": 29}, "hole_mass_within_layers_mₑ": 3.7, "hole_density_of_states_mass_mₑ": 8.0, "effective_density_of_valence_states_at_300_K_per_cm3": 5.6e+20, "valence_top_at": "zone-boundary point k = (0.5, 0, 0)", "distance_to_the_next_valence_band_eV": 0.0}, "ground_state": {"method": "r²SCAN+rVV10", "program": "dft", "energy_above_hull_meV_per_atom": 0, "magnetic_order": "none"}, "notes_on_the_results": {"notes": ["The valence band comes within 0.02 eV of its top at Γ too."], "on_the_method": {"known_error": "We have no test on bands as narrow as its electrons' and holes', whose masses depend strongly on the functional, and whose real carriers often hop as small polarons."}}, "run_times": {"this_property": ["r²SCAN+rVV10 single point with band energies, 6 runs (36 atoms, 24 k-points): from 8 s (bands at 1 k-point) to 69 s (bands at 320 k-points) on 16 vCPUs (AMD EPYC), summing to 3.9 min.", "BoltzTraP2, band interpolation and Boltzmann transport (36 atoms, 6 bands, 527 irreducible k-points): 5 s on 4 vCPUs (Intel Xeon).", "Together these used 62 vCPU-minutes."]}}